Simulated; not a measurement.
{"formula": "Ta5Cr4Rh", "space_group": "P4/mmm", "property": "plasma frequency and Fermi velocity", "method": {"name": "r²SCAN", "program": "The DFT code and BoltzTraP2 26.3.1", "known_error": "In our tests on 28 metals, its plasma frequencies missed the measured ones by 13% in the median and were mostly too high, most of all in the magnets Fe and FeSn, at 1.7 and 2.6 times the measured."}, "notes": ["BoltzTraP2 interpolated the bands from 891 irreducible k-points. The sums over the Fermi surface are at 300 K, without spin–orbit coupling. The plasma frequency is Drude's, unscreened. All electrons are taken to have one mean free path λ, which isn't calculated. Correlations that make electrons heavier are left out.", "These are the figures of the magnetic order that is given, and can change much with that order.", "The remaining notes are on the crystal's structure and ground state.", "r²SCAN puts the magnetic metals Cr, Fe and Co too low in energy beside many of their compounds, so one that has been made can seem unstable, most of all where that element is among its competing phases.", "r²SCAN can give a metal moments that are too large, or that the real one lacks, and can choose the wrong order."], "caution": "The crystal's structure or ground state is in some doubt; see the notes after the results.", "values": {"plasma_frequency_eV": 3.99, "rms_fermi_velocity_1e5_m_per_s": 4.01, "resistivity_times_mean_free_path_1e-16_ohm_m2": 13.7, "lowest_plasma_frequency_eV": 2.92, "highest_plasma_frequency_eV": 4.43, "resistivity_times_mean_free_path_along_best_axis_1e-16_ohm_m2": 11.0, "resistivity_times_mean_free_path_along_worst_axis_1e-16_ohm_m2": 27.1, "spin_polarisation_of_current_percent": -31}, "structure": {"cell": {"a": 3.102, "c": 15.564}, "sites": [["Ta", "1a", 0, 0, 0], ["Ta", "2g", 0, 0, 0.1993], ["Ta", "2g", 0, 0, 0.3925], ["Cr", "2h", 0.5, 0.5, 0.0992], ["Cr", "2h", 0.5, 0.5, 0.3001], ["Rh", "1d", 0.5, 0.5, 0.5]], "relaxed_in": "r²SCAN", "starting_structure": "a calculated one from the Alexandria database"}, "ground_state": {"method": "r²SCAN", "program": "dft", "energy_above_hull_meV_per_atom": 87, "magnetic_order": "ferromagnetic", "kind_of_order_is_decided_in_this_method": false}, "notes_on_the_results": {"notes": ["The plasma frequency is 4.43 eV in the ab plane and 2.92 along c, with a root mean square of 3.99.", "The resistivity times λ is 11.0 × 10⁻¹⁶ Ω m² in the ab plane and 27.1 along c, with a harmonic mean of 13.7.", "The mean plasma frequency is 2.34 eV for the majority spin and 3.23 eV for the minority spin, which add in squares. In these sums the two spins have 0.15 and 0.41 states per eV and atom, with root-mean-square velocities of 4.51 and 3.80 × 10⁵ m/s. With one relaxation time, the current's spin polarisation is 31%, in favour of the minority spin.", "The remaining notes are on the crystal's structure and ground state.", "The magnetic order is undecided, since the lowest states are too close to rank with confidence."]}, "run_times": {"this_property": ["r²SCAN single point with band energies, 8 runs (10 atoms, 576 k-points, spin-polarised): from 13 s (bands at 63 k-points) to 53 s (bands at 446 k-points) on 16 vCPUs (Intel Xeon), summing to 4.7 min.", "BoltzTraP2, band interpolation and Boltzmann transport, 4 runs (10 atoms): from 4 s (20 bands, 63 irreducible k-points) to 11 s (22 bands, 891 irreducible k-points) on 4 vCPUs (AMD EPYC), summing to 26 s.", "Together these used 77 vCPU-minutes."]}}